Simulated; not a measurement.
{"formula": "V5Se4", "space_group": "C2/m", "property": "dilute substitutional solute", "of": {"solute": "Sn"}, "method": {"name": "r²SCAN supercell, relaxed in a fixed cell and corrected for its strain", "program": "dft", "known_error": "In pure non-magnetic metals, plain r²SCAN missed 22 measured heats of solution by 0.13 eV on average and up to 0.5, 32 changes of volume by 0.6 Å³ and up to 3.8, with transition metals' the worst, and 18 bindings with a vacancy by 0.07 eV and up to 0.2, and all three heats at saturation were 0.3 to 0.7 eV too high; no compound was checked; no magnet was checked in this functional."}, "notes": ["One atom of Sn took the place of one of Se or V in an antiferromagnetic supercell of 54 atoms that repeats every 9.8 Å, and the atoms were relaxed in the fixed cell. Each of five unlike sites was calculated.", "An element's sites are numbered in the order in which the structure lists them.", "The remaining notes are on the crystal's structure and ground state.", "r²SCAN can give a metal moments that are too large, or that the real one lacks, and can choose the wrong order.", "r²SCAN's large moments on V made several metals' volumes over 5% too large in our tests."], "caution": "Some of these results are doubtful; see the notes after them.", "values": {"replaces": "Se", "site": ["Se", "4i", 0.0652, 0, 0.339], "heat_of_solution_from_its_element_eV": 0.64, "chemical_potential_of_the_replaced_atom_for_that_heat_from_its_element_eV": -2.12, "heat_of_solution_at_saturation_eV": 1.22, "change_of_volume_Å3_per_solute_atom": 4.4, "solute_moment_μB": 0.1}, "structure": {"cell": {"a": 12.832, "b": 3.817, "c": 9.035, "beta": 131.63}, "sites": [["V", "2a", 0, 0, 0], ["V", "4i", 0.3078, 0, 0.6912], ["V", "4i", 0.4053, 0, 0.0727], ["Se", "4i", 0.0652, 0, 0.339], ["Se", "4i", 0.2628, 0, 0.1903]], "relaxed_in": "r²SCAN", "starting_structure": "a calculated one from the Materials Project"}, "ground_state": {"method": "r²SCAN", "program": "dft", "energy_above_hull_meV_per_atom": 63, "magnetic_order": "antiferromagnetic"}, "notes_on_the_results": {"notes": ["Its heat of solution on Se1 is 0.64 eV, counted from grey Sn (space group Fd-3m). By these energies the host lies above a mixture of other phases, and so can't grow in equilibrium. The conditions that those would set stand in for its growth, with a chemical potential, counted from the element at 0 K, of −2.12 eV for Se. The heat would be 0.84 eV on Se2, 3.02 eV on V2, 3.21 eV on V3 and 3.25 eV on V1. At saturation the heat on Se1 is 1.22 eV, with chemical potentials, counted from the elements at 0 K, of −0.59 eV for Sn and −2.12 eV for Se, in equilibrium with elemental V, solid VSe from the Materials Project and solid V₃Sn from the Materials Project. The higher the heat at saturation, the less dissolves. The host lies 63 meV per atom above its competing phases of other formulas, and is taken as level with them for the chemical potentials, which is a convention: setting them by the host and some of those phases could move a heat by many times that much. r²SCAN puts grey tin about 0.1 eV too low beside the metal, which raises a heat that is counted from it.", "With the Sn on Se1, relaxing moves the nearest atoms: 6 V by between 0.02 Å inwards and 0.10 Å outwards. The Sn ends 0.22 Å off the site, and as nearest neighbours has 6 V at 2.63 to 2.82 Å. By the cell's stress and the host's bulk modulus, each atom of Sn would swell the crystal by 4.4 Å³, or 24% of a mean atom's volume. The Sn has a moment of 0.11 μB. A real solute's may fluctuate or be screened, which this calculation can't show, and its size and heat depend on it. The cell has a net moment of 0.96 μB, along the solute's.", "On Se2 the Sn would change the volume by +3.7 Å³, has next to no moment, and has 6 V at 2.68 to 2.86 Å. On V2 it would change the volume by +17.1 Å³, has next to no moment, and has 5 Se at 2.84 Å and 6 V at 2.88 to 3.22 Å. On V3 it would change the volume by +15.3 Å³, has next to no moment, and has 4 V at 2.73 to 2.96 Å and 5 Se at 2.73 to 2.87 Å. On V1 it would change the volume by +10.9 Å³, has next to no moment, and has 8 V at 2.63 to 2.94 Å and 4 Se at 2.76 to 2.81 Å.", "No site between the atoms was calculated. Each cell was relaxed again after the Sn had been pushed 0.3 Å off its place, so that no symmetry could hold it. That gained no more than 0.02 eV. A lower form may still have been missed. Zero-point motion and the entropy of vibrations are left out.", "Only the neutral solute was calculated. The host's bands only touch or overlap slightly, so the real crystal may have a gap, and a charged solute may then cost less.", "The remaining notes are on the crystal's structure and ground state.", "The crystal's relaxation began in space group I4/m with 9 atoms in the primitive cell, and didn't keep that symmetry.", "The ground state's bands, in r²SCAN, touch or overlap only slightly, and that functional can close a real gap."]}, "run_times": {"this_property": ["Choice of a supercell: 3 s on 16 vCPUs (AMD EPYC).", "r²SCAN single point (18 atoms, 450 k-points, spin-polarised): 79 s on 16 vCPUs (AMD EPYC).", "r²SCAN single point, 7 runs (spin-polarised): from 71 s (18 atoms, 450 k-points) to 9.0 min (54 atoms, 150 k-points) on 16 vCPUs (AMD EPYC), summing to 39 min.", "r²SCAN relaxation in a fixed cell, 15 runs (54 atoms, 18 k-points, spin-polarised): from 76 s (5 steps) to 3.1 min (6 steps) on 16 vCPUs, summing to 36 min.", "Together these used 20 vCPU-hours.", "Its runs, timed or not, include those on the perfect crystal, but not any shared ones behind its elements' energies and its competing phases."]}}